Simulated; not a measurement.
{"formula": "HoScS3", "space_group": "Pnma", "property": "orbital make-up of the electronic states", "method": {"name": "r²SCAN, with Löwdin's projections of the states", "program": "our DFT code", "known_error": "In our tests on 61 crystals, our DFT code and VASP agreed within 0.05 eV on a centre and 1 point on a share nine times in ten, but another choice of orbitals often changes a share by 10 to 60% of itself, and typically moves a centre by 0.1 eV, or by 0.3 for an early metal's d and 0.7 for a metal's p."}, "notes": ["Our DFT code projects the states on free atoms' orbitals, made orthogonal by Löwdin's method, and our own script averages over energy, so counts and shares are approximate.", "A shell's centre is the mean energy of the middle 80% of its filled states, over all its element's atoms, and its marks are the means around their 10% and 90% points. Its count includes its share of the bonds, so a formally empty shell has one too.", "Energies are from the valence-band top, and states are counted down to −17 eV. A shell may have gaps between its marks, so its centre is a mean and needn't be a level. Weight in a distant band can pull a mark far out, and the centre too.", "The shares of the highest filled and the lowest empty state are means over any states that are degenerate with them. Those within 0.3 eV can differ, since a flatter band nearby can outweigh that state.", "The rest of the states lies in shells that aren't named, such as most elements' outer s, or in no orbital, as between the atoms. Most metals' empty p shells aren't projected on, so their neighbours' counts and shares take in part of that weight.", "The d shells of Ho and Sc are wide enough to take in part of the neighbours' states, so their weight in the filled states can be too high.", "The remaining notes are on the crystal's structure and ground state.", "Ho is calculated as trivalent, with its 4f electrons held in the core, so their moment and levels are left out. Its PAW file is pslibrary's, regenerated with an added f projector that was set by agreement with VASP.", "The gap in r²SCAN is usually too narrow, but the 4f levels that are left out, above all Pr's and Tb's, can really lie inside a wide gap, and make the real one narrower still."], "values": {"filled_shells": {"Ho 5d": {"electrons_per_atom": 1.8, "centre_eV": null, "lower_mark_eV": null, "upper_mark_eV": -1.2}, "Sc 3d": {"electrons_per_atom": 1.6, "centre_eV": null, "lower_mark_eV": null, "upper_mark_eV": -1.2}, "S 3p": {"electrons_per_atom": 4.8, "centre_eV": -2.27, "lower_mark_eV": -3.9, "upper_mark_eV": -0.8}}, "shares_within_0.3_eV_of_the_valence_band_top_percent": {"S 3p": 93, "Sc 3d": 3, "Ho 5d": 3, "the rest": 2}, "shares_within_0.3_eV_of_the_conduction_band_bottom_percent": {"Sc 3d": 67, "Ho 5d": 20, "S 3p": 6, "the rest": 7}, "shares_of_the_highest_filled_state_percent": {"S 3p": 95, "Ho 5d": 3, "the rest": 2}, "shares_of_the_lowest_empty_state_percent": {"Sc 3d": 57, "Ho 5d": 30, "S 3p": 6, "the rest": 8}}, "structure": {"cell": {"a": 6.975, "b": 9.511, "c": 6.353}, "sites": [["Ho", "4c", 0.1008, 0.25, 0.4585], ["Sc", "4a", 0, 0, 0], ["S", "4c", 0.4504, 0.25, 0.6467], ["S", "8d", 0.1843, 0.5722, 0.6761]], "relaxed_in": "r²SCAN", "starting_structure": "a calculated one from the Materials Project"}, "ground_state": {"method": "r²SCAN", "program": "our DFT code", "energy_above_hull_meV_per_atom": 9, "magnetic_order_without_4f_moments": "none"}, "notes_on_the_results": {"notes": ["Part of Ho 5d lies far down, among the s bands, which pull its lower mark down to −11.9 eV, and can pull its centre too, which comes out at −3.71 eV, so neither is given as a value.", "Part of Sc 3d lies far down, among the s bands, which pull its lower mark down to −9.3 eV, and can pull its centre too, which comes out at −2.93 eV, so neither is given as a value.", "The remaining notes are on the crystal's structure and ground state.", "The crystal's relaxation began in space group Pna2_1 with 20 atoms in the primitive cell, and ended within 0.03 Å of the higher symmetry of space group Pnma."]}, "run_times": {"this_property": ["Our DFT code, r²SCAN single point with density of states (20 atoms, 48 k-points, 432-point k-mesh for the density of states): 40 s on 16 vCPUs (AMD EPYC)."]}}